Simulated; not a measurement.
{"formula": "Ni3Co3Te8", "space_group": "R-3m", "property": "optical response and colour of a metal", "method": {"name": "r²SCAN", "program": "dft", "known_error": "In our tests on 21 metals, its reflectance near 633 nm missed the measured one by 4 percentage points in the median, but by 19 to 28 in copper, TiN and AuAl₂, and in an earlier test by 38 in VN."}, "notes": ["The spectrum is that of independent particles, without local fields or spin–orbit coupling. The free electrons' damping isn't calculated, but taken as 0.1 eV. The transitions between bands are smeared by 0.1 eV, and their lifetimes, which would smooth peaks and dips, are left out.", "A reflectance is a flat surface's at normal incidence, and the colour is that of its mirror reflection in daylight. They and ε are means over polarisations. The film is free-standing and has that mean ε, and the sunlight is AM1.5G. The sphere is far smaller than the wavelength, and a value for a range is a mean over photon energy.", "The lowest plasmon is taken as the first energy at which ε₁ rises through zero with an ε₂ under 2, or under 5 if that zero is sharp. The strongest peak of energy loss can lie far higher. Over 8 eV ε₁ often grazes zero, so the plasmon can be many eV wide, and another zero could have counted. Its energy hasn't been tested against measurement."], "values": {"unscreened_plasma_energy_of_free_electrons_eV": 3.02, "least_unscreened_plasma_energy_over_polarisations_eV": 2.91, "polarisation_of_plasmon_and_onset": "along c", "lowest_plasmon_eV": 18.28, "interband_onset_eV": null, "reflectance_percent": {"450 nm": 51, "550 nm": 51, "633 nm": 53, "650 nm": 53}, "permittivity_at_633_nm": {"ε1": 0.59, "ε2": 19}, "interband_ε2": {"0.5 eV": 45, "0.75 eV": 47, "1 eV": 29, "1.25 eV": 22, "1.5 eV": 23, "2 eV": 19, "3 eV": 11, "5 eV": 8.2}, "colour_CIELAB": {"L*": 77, "a*": 0, "b*": 1, "C*": 1}, "sunlight_absorbed_by_an_opaque_piece_percent": 45, "daylight_through_a_10_nm_film_percent": 26, "width_of_hyperbolic_range_eV": 0.0, "absorption_of_a_small_sphere_in_water_um2_per_um3": {"400 to 700 nm": 18, "700 to 1350 nm": 5.7}, "mean_interband_ε2_from_800_to_2500_nm": 34}, "structure": {"cell": {"a": 7.455, "c": 18.432}, "sites": [["Ni", "3a", 0, 0, 0], ["Ni", "6c", 0, 0, 0.3744], ["Co", "9d", 0.5, 0, 0.5], ["Te", "6c", 0, 0, 0.2409], ["Te", "18h", 0.1556, 0.8444, 0.0877]], "relaxed_in": "r²SCAN", "starting_structure": "a calculated one from the Alexandria database"}, "ground_state": {"method": "r²SCAN", "program": "dft", "energy_above_hull_meV_per_atom": 0, "magnetic_order": "none"}, "notes_on_the_results": {"notes": ["The free electrons' plasma energy is 3.02 eV (2.9 across c and 3.2 along c). The plasmon is given for light polarised along c, where the crystal conducts best. That polarisation's ε₁ first rises through zero at 0.40 eV, but with an ε₂ of 37 that is too damped to count as a plasmon. The lowest zero that is sharp, or has little loss, is the plasmon at 18.28 eV.", "Up to 8 eV, the mean ε₂ of the transitions between bands has local peaks of 53 at 0.6 eV and 8.9 at 4.7 eV. For light polarised along c, the ε₂ of the transitions between bands is already over 1 at 0.3 eV, the lowest energy that is looked at, so no onset is given. A clear window, in which it stays under 1 just above the plasmon, is looked for only where the plasmon lies under 5 eV.", "Between 0.5 and 5 eV, a small sphere of it in water absorbs with its most prominent peak at 3.80 eV, where its cross-section for each volume is 48 μm² per μm³ and ε is −0.29 + 6.4i for the polarisation that absorbs most. The sphere's plasmon needs ε₁ near −3.5 and a small ε₂.", "From 3.37 eV to 3.83 eV, ε₁ is negative for one polarisation and positive for another, and that is the widest of several such stretches. But to count as hyperbolic it has to be larger in size than ε₂ in both, and no such range is 0.05 eV wide. Within that stretch it comes nearest at 3.49 eV, where ε is −1.3 + 7.0i across c and 1.2 + 6.5i along c."]}, "run_times": {"this_property": ["r²SCAN single point with independent-particle optics (14 atoms, 6×6×6 k-mesh, 232 bands, k·p interpolation between the k-points): 3.0 min on 4 vCPUs (AMD EPYC)."]}}